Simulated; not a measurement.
{"formula": "Cu2PtO4", "space_group": "C2/m", "property": "relaxed structure and formation energy", "method": {"name": "r²SCAN+U (U = 3 eV on Cu)", "program": "our DFT code", "known_error": "On oxides, oxysalts and halides of mono- and divalent Cu in our tests, each left out of the fit of its elements' energies, it missed measured formation enthalpies by 0.02 eV per atom on average. Its competing phases and elements may have used any of our builds. Put on one zero, their energies agreed within 0.13 meV per atom in nine of ten, but about one magnetic run in fifty ended in another state."}, "notes": ["A learned potential took the relaxation's first steps, and DFT finished it. No distortion of lower symmetry was looked for, except any that an order of spins or orbitals brings, so the crystal may be unstable against one.", "The values with spin–orbit coupling rest on a further run, with no atom moved and the spins started along c. All the others leave it out. In our tests on six compounds, our DFT code and VASP differed by 0.01 eV per atom on average in the coupling's effect on the formation energy.", "The hull is built from a list of measured and predicted phases of these elements, in the same method. Most of those were relaxed by a learned potential and then loosely by DFT, which in a few left the potential's cell as it was.", "The energies of the metals with a U, and of O₂, F₂ and Cl₂, each have a shift that is fitted to measured formation enthalpies.", "A label such as O1 counts that element's sites, in the structure's order.", "The formation energy is relative to Cu's fitted energy, fcc Pt and O₂'s fitted energy.", "Our list of phases has no other structure of this formula, so none was compared.", "Its gap is called direct or indirect in the zone of the magnetic cell, which is twice as large as the crystal's primitive cell and folds its bands.", "In our tests on ten oxides and oxychlorides of divalent Cu, the gap in r²SCAN with a U missed measured ones by 0.4 eV on average, and was from 1.0 too narrow to 0.4 too wide.", "r²SCAN+U can choose the wrong magnetic order, or give one to a crystal that really has none.", "Where Cu is beyond divalent, the gap and the moments can be false: r²SCAN with a U gave both to LaCuO₃, whose films are paramagnetic metals (Wang et al., arXiv:2504.07369, 2025)."], "caution": "Some of these results are doubtful; see the notes after them.", "structure": {"cell": {"a": 10.623, "b": 3.242, "c": 4.863, "beta": 112.32}, "sites": [["Cu", "4i", 0.3066, 0, 0.3341], ["Pt", "2a", 0, 0, 0], ["O", "4i", 0.1423, 0, 0.4136], ["O", "4i", 0.4017, 0, 0.0793]], "relaxed_in": "r²SCAN+U (U = 3 eV on Cu)", "before_relaxation": {"source": "a calculated one from the Alexandria database", "space_group": "C2/m", "cell": {"a": 10.968, "b": 3.227, "c": 4.994, "beta": 111.94}, "sites": [["Cu", "4i", 0.3168, 0, 0.3484], ["Pt", "2a", 0, 0, 0], ["O", "4i", 0.1449, 0, 0.3964], ["O", "4i", 0.4085, 0, 0.0992]]}}, "values": {"formation_energy_eV_per_atom": -0.673, "energy_above_hull_meV_per_atom": 103, "band_gap_eV": 0.5, "gap_is_direct": false, "least_direct_gap_eV": 0.62, "density_g_per_cm3": 8.28, "volume_Å3_per_atom": 11.07, "magnetic_order": "antiferromagnetic", "kind_of_order_is_decided_in_this_method": true, "net_moment_μB_per_formula_unit": 0.0, "formation_energy_with_spin_orbit_eV_per_atom": -0.687, "band_gap_with_spin_orbit_eV": 0.53, "dimensions_of_bonding": 3, "is_polar": false, "nearest_neighbours_Å": {"Cu–O": 1.87, "Pt–O": 2.01}, "neighbours": {"Cu": "4 O (1 at 1.87, 1 at 1.93 and 2 at 1.98 Å) [CuO₄, with angles of 86, 109, 110 and 153°]", "Pt": "6 O (2 at 2.01 and 4 at 2.04 Å) [PtO₆ octahedron, angles 75 to 105°]", "O1": "3 Cu (1 at 1.93 and 2 at 1.98 Å) and 1 Pt at 2.01 Å", "O2": "1 Cu at 1.87 Å and 2 Pt at 2.04 Å"}, "shortest_distances_of_other_pairs_Å": {"Cu–Cu": 2.85, "Cu–Pt": 3.04, "Pt–Pt": 3.24}, "lowest_mixture_of_other_formulas": [{"formula": "CuPtO3", "space_group": "Cmmm", "share_of_atoms": 0.714, "formation_energy_eV_per_atom": -0.761, "structure_is_from": "Alexandria"}, {"formula": "CuO", "space_group": "C2/c", "share_of_atoms": 0.286, "formation_energy_eV_per_atom": -0.813, "structure_is_from": "the Materials Project"}], "energy_above_that_mixture_meV_per_atom": 103}, "notes_on_the_results": {"notes": ["Through its 4 O, Cu shares edges with 2 Cu, and corners with 2 Cu (Cu–O–Cu 110°) and 5 Pt. Through its 6 O, Pt shares edges with 2 Pt, and corners with 10 Cu.", "Occupations of the d shells' natural orbitals, out of 1 for each spin, with U = 3 eV on Cu: Cu, majority 1.00, 0.99 × 3, 0.98 and minority 1.00, 0.99 × 3, 0.38.", "The electrons with a U may settle in several states, and this is the lowest that a search found in this cell."]}, "run_times": {"relaxation_and_ground_state": ["The learned potential PET-MAD, first guess at the structure, which DFT may not use (7 atoms): 14 s on 4 vCPUs (AMD EPYC).", "Our DFT code, r²SCAN+U single point, 11 runs: from 8 s (7 atoms, 360 k-points, light settings) to 19 s (7 atoms, 360 k-points, spin-polarised, light settings) on 4 vCPUs (AMD EPYC), summing to 2.2 min.", "Our DFT code, r²SCAN+U single point, 12 runs (spin-polarised): from 8 s (14 atoms, 180 k-points, light settings) to 30 s (14 atoms, 648 k-points) on 16 vCPUs (AMD EPYC), summing to 2.7 min.", "Our DFT code, r²SCAN+U search for the lowest filling of the orbitals, 2 runs (spin-polarised, light settings): 14 s (14 atoms, 18 k-points) and 36 s (7 atoms, 36 k-points) on 4 vCPUs (AMD EPYC).", "Our DFT code, r²SCAN+U relaxation (7 atoms, 480 k-points, spin-polarised, 7 steps): 19 s on 16 vCPUs (AMD EPYC).", "Our DFT code, r²SCAN+U single point with band energies, 3 runs (14 atoms, 648 k-points, spin-polarised): from 26 s (bands at 10 k-points) to 36 s (bands at 226 k-points) on 16 vCPUs (AMD EPYC), summing to 90 s.", "Our DFT code, r²SCAN+U single point with band energies (14 atoms, 80 k-points, bands at 15 k-points, spin-polarised): 22 s on 4 vCPUs (AMD EPYC).", "Our DFT code, r²SCAN+U+SOC single point with band energies (14 atoms, 80 k-points, bands at 15 k-points): 19 s on 16 vCPUs (AMD EPYC).", "Together these used 92 vCPU-minutes."]}}